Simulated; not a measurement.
{"formula": "La3SbO7", "space_group": "Cmcm", "property": "effective masses", "method": {"name": "r²SCAN without spin–orbit coupling or phonons, as the bare bands' conductivity masses, averaged over each edge's carriers at 300 K", "program": "The DFT code and BoltzTraP2 26.3.1", "known_error": "In our tests against HSE06 with spin–orbit coupling, r²SCAN's mean masses were 8% off for the electrons of 12 semiconductors and 13% off for the holes of nine, which were mostly too light."}, "notes": ["A carrier's mass is the harmonic mean over directions.", "The distance to the next band is the least at one k-point, among the states within 0.1 eV of the edge.", "Coordinates of k are in the reciprocal axes of the conventional cell.", "The remaining notes are on the crystal's structure and ground state.", "A crystal with this formula and space group has been made, but this one began from another, predicted structure, and needn't have the same arrangement of atoms.", "The gap in r²SCAN is typically 20 to 30% too narrow, by our tests."], "caution": "The crystal's structure or ground state is in some doubt; see the notes after the results.", "values": {"electron_mass_mₑ": 0.71, "electron_masses_by_direction_mₑ": {"along b": 0.67, "along c": 0.71, "along a": 0.74}, "electron_density_of_states_mass_mₑ": 0.68, "effective_density_of_conduction_states_at_300_K_per_cm3": 1.4e+19, "conduction_bottom_at": "Γ", "distance_to_the_next_conduction_band_eV": 1.16, "hole_mass_mₑ": 2.3, "hole_masses_by_direction_mₑ": {"along a": 1.1, "along c": 5.2, "along b": 5.2}, "hole_density_of_states_mass_mₑ": 3.3, "effective_density_of_valence_states_at_300_K_per_cm3": 1.5e+20, "valence_top_at": "zone-boundary point k = (0, 1, 0)", "distance_to_the_next_valence_band_eV": 0.02}, "structure": {"cell": {"a": 7.762, "b": 11.089, "c": 7.835}, "sites": [["La", "4a", 0, 0, 0], ["La", "8g", 0.2357, 0.2648, 0.25], ["Sb", "4b", 0, 0.5, 0], ["O", "4c", 0, 0.1335, 0.25], ["O", "4c", 0, 0.4447, 0.25], ["O", "4c", 0, 0.8717, 0.25], ["O", "16h", 0.1873, 0.3791, 0.5266]], "relaxed_in": "r²SCAN", "starting_structure": "a calculated one from the Alexandria database"}, "ground_state": {"method": "r²SCAN", "program": "dft", "energy_above_hull_meV_per_atom": 5, "magnetic_order": "none"}, "notes_on_the_results": {"notes": ["The remaining notes are on the crystal's structure and ground state.", "The crystal lies 5 meV per atom above another structure of this formula, one from the Materials Project in space group Cmcm too but with its atoms arranged differently."]}, "run_times": {"this_property": ["r²SCAN single point with band energies, 5 runs (22 atoms, 36 k-points): from 12 s (bands at 39 k-points) to 45 s (bands at 320 k-points) on 16 vCPUs (AMD EPYC), summing to 2.2 min.", "BoltzTraP2, band interpolation and Boltzmann transport (22 atoms, 7 bands, 287 irreducible k-points): 5 s on 4 vCPUs (Intel Xeon).", "Together these used 35 vCPU-minutes."]}}